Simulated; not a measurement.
{"formula": "LaYAu", "space_group": "Amm2", "property": "plasma frequency and Fermi velocity", "method": {"name": "r²SCAN", "program": "The DFT code and BoltzTraP2 26.3.1", "known_error": "In our tests on 28 metals, its plasma frequencies missed the measured ones by 13% in the median and were mostly too high, most of all in the magnets Fe and FeSn, at 1.7 and 2.6 times the measured."}, "notes": ["BoltzTraP2 interpolated the bands from 360 irreducible k-points. The sums over the Fermi surface are at 300 K, without spin–orbit coupling. The plasma frequency is Drude's, unscreened. All electrons are taken to have one mean free path λ, which isn't calculated. Correlations that make electrons heavier are left out."], "structure": {"cell": {"a": 5.043, "b": 12.23, "c": 8.462}, "sites": [["La", "2a", 0, 0, 0], ["La", "4d", 0, 0.194, 0.4012], ["Y", "2b", 0.5, 0, 0.3154], ["Y", "4e", 0.5, 0.1387, 0.7099], ["Au", "2a", 0, 0, 0.6297], ["Au", "4e", 0.5, 0.1587, 0.0546]], "relaxed_in": "r²SCAN", "starting_structure": "a calculated one from the Alexandria database"}, "values": {"plasma_frequency_eV": 2.66, "rms_fermi_velocity_1e5_m_per_s": 3.19, "resistivity_times_mean_free_path_1e-16_ohm_m2": 23.4, "lowest_plasma_frequency_eV": 2.61, "highest_plasma_frequency_eV": 2.71, "resistivity_times_mean_free_path_along_best_axis_1e-16_ohm_m2": 22.4, "resistivity_times_mean_free_path_along_worst_axis_1e-16_ohm_m2": 25.1}, "ground_state": {"method": "r²SCAN", "program": "dft", "energy_above_hull_meV_per_atom": 46, "magnetic_order": "none"}, "notes_on_the_results": {"notes": ["The plasma frequency is 2.71 eV along b, 2.65 along a and 2.61 along c, with a root mean square of 2.66. On their own k-mesh, these sums have 0.77 states per eV and atom at the Fermi level.", "The resistivity times λ is 22.4 × 10⁻¹⁶ Ω m² along b, 22.9 along a and 25.1 along c, with a harmonic mean of 23.4."]}, "run_times": {"this_property": ["r²SCAN single point with band energies (9 atoms, 192 k-points, bands at 58 k-points): 68 s on 4 vCPUs (Intel Xeon).", "r²SCAN single point with band energies, 4 runs (9 atoms, 192 k-points): from 26 s (bands at 144 k-points) to 89 s (bands at 320 k-points) on 16 vCPUs (Intel Xeon), summing to 3.7 min.", "BoltzTraP2, band interpolation and Boltzmann transport, 3 runs (9 atoms, 7 bands): from 3 s (58 irreducible k-points) to 7 s (144 irreducible k-points) on 4 vCPUs (AMD EPYC), summing to 15 s.", "Together these used 65 vCPU-minutes."]}}